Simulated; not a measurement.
{"formula": "La3P2S", "space_group": "Immm", "property": "Bader charges", "method": {"name": "r²SCAN+rVV10, with Bader's analysis of the density", "program": "our DFT code", "known_error": "In our tests on over 100 crystals, our DFT code's and VASP's mean charges of an element differed by 0.01 e in the median, and by about 0.3 e at most, in perchlorates, where our DFT code's match a calculation with all the electrons."}, "notes": ["A Bader charge is not an oxidation state: in a salt it's usually smaller, and in an alloy it also counts how the atoms share the space.", "Our own script averages the atoms' charges, and gives any maximum of the density on a bond between two like atoms of a non-metal or metalloid to those atoms.", "Electrons between the atoms, as in an electride, count as an atom's unless the density has a maximum there."], "structure": {"cell": {"a": 4.236, "b": 5.984, "c": 12.703}, "sites": [["La", "2a", 0, 0, 0], ["La", "4i", 0, 0, 0.3305], ["P", "4j", 0.5, 0, 0.1662], ["S", "2d", 0.5, 0, 0.5]], "relaxed_in": "r²SCAN+rVV10", "starting_structure": "a calculated one from the Alexandria database"}, "values": {"mean_charges_e": {"La": 1.68, "P": -1.79, "S": -1.45}, "mean_basin_volumes_Å3": {"La": 22.4, "P": 32.2, "S": 29.4}}, "ground_state": {"method": "r²SCAN+rVV10", "program": "our DFT code", "energy_above_hull_meV_per_atom": 0, "magnetic_order": "none"}, "run_times": {"this_property": ["Our DFT code, r²SCAN+rVV10 single point with Bader charges (6 atoms, 540 k-points): 20 s on 4 vCPUs (AMD EPYC)."]}}